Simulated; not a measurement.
{"formula": "Ag2Ir3O8", "space_group": "C2/m", "property": "electric field gradients and quadrupole couplings", "method": {"name": "r²SCAN", "program": "dft", "known_error": "These runs use the DFT code's usual PAW data, as the ground state did."}, "notes": ["The gradients are for atoms at rest. Vzz is the tensor's principal value of largest size. A coupling is the size of eQVzz/h, for the isotope's tabulated quadrupole moment Q (Stone, IAEA, INDC(NDS)-0833, 2021). A site's number counts its element's sites in the structure's order.", "Spin–orbit coupling is left out, which can move the gradients at and beside Ir. In our tests it moved some heavy elements' by next to nothing, and Bi's in Bi₂Se₃ by over half.", "The gradients are those of the magnetic state, whose order, uneven filling of the orbitals or slight distortion can give a site a gradient or an asymmetry that the structure's symmetry forbids. Where it makes a site's atoms differ, the largest is given. An NQR line leaves out the hyperfine field of that order, which would split it.", "The remaining notes are on the crystal's structure and ground state.", "Without a U, r²SCAN can turn an insulating oxide or halide with moments into a metal.", "r²SCAN can give a metal moments that are too large, or that the real one lacks, and can choose the wrong order."], "caution": "Some of these results are doubtful; see the notes after them.", "structure": {"cell": {"a": 10.456, "b": 6.224, "c": 5.331, "beta": 101.18}, "sites": [["Ag", "4i", 0.3025, 0, 0.9373], ["Ir", "2a", 0, 0, 0], ["Ir", "4h", 0, 0.2573, 0.5], ["O", "4i", 0.0966, 0, 0.6994], ["O", "4i", 0.3955, 0, 0.3462], ["O", "8j", 0.0929, 0.2219, 0.2243]], "relaxed_in": "r²SCAN", "starting_structure": "a calculated one from the Alexandria database"}, "values": {"sites": {"Ag": {"Vzz_1e21_V_per_m2": -4.52, "asymmetry": 0.34}, "Ir1": {"Vzz_1e21_V_per_m2": 11.0, "asymmetry": 0.34, "Vzz_axis": "at 48° to its shortest bond (to O)", "isotope": "191Ir", "quadrupole_coupling_size_MHz": 217, "highest_NQR_line_MHz": 111}, "Ir2": {"Vzz_1e21_V_per_m2": 7.55, "asymmetry": 0.01, "Vzz_axis": "at 57° to its shortest bond (to O)", "isotope": "191Ir", "quadrupole_coupling_size_MHz": 149, "highest_NQR_line_MHz": 74.5}, "O1": {"Vzz_1e21_V_per_m2": -3.0, "asymmetry": 0.51, "isotope": "17O", "quadrupole_coupling_size_MHz": 1.86, "highest_NQR_line_MHz": 0.533}, "O2": {"Vzz_1e21_V_per_m2": -6.55, "asymmetry": 0.56, "isotope": "17O", "quadrupole_coupling_size_MHz": 4.06, "highest_NQR_line_MHz": 1.15}, "O3": {"Vzz_1e21_V_per_m2": -5.72, "asymmetry": 0.57, "isotope": "17O", "quadrupole_coupling_size_MHz": 3.54, "highest_NQR_line_MHz": 1.01}}}, "ground_state": {"method": "r²SCAN", "program": "dft", "energy_above_hull_meV_per_atom": 98, "magnetic_order": "antiferromagnetic", "kind_of_order_is_decided_in_this_method": false}, "notes_on_the_results": {"notes": ["By Löwdin's projections in the DFT code, Ir1's d orbitals hold 7.02 electrons, and dxy + dx²−y² − (dxz + dyz)/2 − dz² is +0.14, with z along the axis of Vzz; Ir2's d orbitals hold 6.91 electrons, and dxy + dx²−y² − (dxz + dyz)/2 − dz² is −0.13, with z along the axis of Vzz. These counts move charge from anions to cations, so they compare only between sites with like neighbours, and to about 0.03 electron. A positive imbalance makes Vzz more positive, but uneven p orbitals, which aren't counted, often outweigh it.", "The gradient at Ir1 and Ir2 is less sure than the known error says.", "At Ag, O1, O2 and O3, a coarser mesh of k-points may change the gradient by up to a quarter, or by 0.04 × 10²¹ V/m² where it is small.", "The remaining notes are on the crystal's structure and ground state.", "The magnetic order is undecided, since the lowest states are too close to rank with confidence.", "Spin–orbit coupling takes the ground state's density of states at the Fermi level from 0.41 to 0.61 per eV per atom. So large a change may come from a sharp peak, and is then unreliable.", "The moments vanish in a run with spin–orbit coupling, so the magnetic order that is given may exist only without it."]}, "run_times": {"this_property": ["r²SCAN single point with electric field gradients (26 atoms, 300 k-points, spin-polarised): 92 s on 16 vCPUs (Intel Xeon).", "r²SCAN single point with electric field gradients on a coarser k-mesh as a check (26 atoms, 144 k-points, spin-polarised): 72 s on 16 vCPUs (Intel Xeon).", "r²SCAN single point (26 atoms, 256 k-points, spin-polarised): 52 s on 16 vCPUs (AMD EPYC).", "Together these used 58 vCPU-minutes."]}}